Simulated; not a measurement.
{"material": "amorphous CaO on 4H-SiC", "family": "amorphous insulators on GaN and silicon carbide", "design": {"channel": "4H-SiC", "host": "Ca", "guest": null, "share": 0.2, "nitrogen": 0}, "what": "one cell of amorphous CaO", "formula": "Ca56O56", "method": "Quenched from the melt with the learned potential PET-MAD, which also gave the vibrations, and relaxed with its cell in r²SCAN (our DFT code). The gap with vibrations is from one snapshot, so its difference from the gap at rest is noisy. A gap is at Γ. It passes over one filled level for every 20 anions, and up to as many empty ones that are spread over fewer than ten atoms. The optical permittivity is from r²SCAN in VASP.", "check_against_measurements": {"summary": "Barriers for holes were compared with 18 photoemission values from three groups, mostly of simple oxides on GaN. A change of insulator within one group's values was 0.63 eV off, against 1.03 eV for predicting no change, but among the metal oxides alone it was hardly better than predicting no change. Barriers for electrons failed the same check (1.6 eV off, no better than no change), and oxynitrides, the interface's own dipole and the other properties are unchecked.", "properties": {"barrier for holes": {"bar": "missed, with an error in a change of 0.63 eV, where 0.5 was allowed and predicting no change gives 1.03", "least_change_taken_as_resolved": "0.65 eV"}}, "failed": {"barrier for electrons": "an error in a change of 1.63 eV, against a bar of 0.50 and 1.60 for predicting no change"}}, "known_limit": "Against 12 measured cases on GaN and SiC, ten of this method's conduction edges were within about 0.8 eV, as often high as low. MgO's was about 3 eV too low, and that of an oxide of Al and Ti 1.5 eV too high. So a change in the barrier for electrons between insulators was no better than predicting none.", "caveats": ["By our own rule, a cell is partly crystallised if its cations' strongest Bragg peak is over half a perfect crystal's. Glassy ones have 0.15 to 0.4 of it, and some lie between.", "The hybrid's gaps of these glasses can miss those of real films by about 2 eV either way. Silica's is 9.9 eV against a measured 8.9 (Afanas'ev and Stesmans, 2000), and MgO's barriers on GaN are 2.3 eV for holes and 0.1 for electrons, against a measured 1.2 and 2.8 (Supardan and colleagues, 2019)."], "quench_ps": 14.1, "partly_crystallised": true, "gap_ev": {"r2scan": 3.334, "hse06": 4.252, "dielectric_dependent_pbe0": 5.328, "dielectric_dependent_pbe0_with_vibrations": 5.192}, "cations": {"Ca": {"anions_around": 5.304, "median_bond_angstrom": 2.363}}, "largest_force_left_ev_angstrom": 0.038, "structure_from_learned_potential": {"lattice_angstrom": [[12.08, 0.0, 0.0], [0.0, 12.08, 0.0], [0.0, 0.0, 12.08]], "sites_fractional": [["Ca", 0.6694, 0.3289, 0.9043], ["Ca", 0.4013, 0.3169, 0.8213], ["O", 0.9021, 0.1405, 0.299], ["Ca", 0.494, 0.5159, 0.1437], ["O", 0.3169, 0.4474, 0.9371], ["O", 0.3469, 0.4124, 0.184], ["Ca", 0.364, 0.807, 0.664], ["Ca", 0.1645, 0.7475, 0.868], ["Ca", 0.9035, 0.3683, 0.7346], ["Ca", 0.9244, 0.9213, 0.1098], ["Ca", 0.3004, 0.2552, 0.3074], ["O", 0.4862, 0.9286, 0.0661], ["O", 0.8253, 0.7008, 0.8974], ["O", 0.5503, 0.8609, 0.3177], ["O", 0.7824, 0.7568, 0.6665], ["O", 0.7464, 0.9677, 0.9082], ["Ca", 0.0583, 0.4622, 0.2575], ["O", 0.0304, 0.8536, 0.2552], ["Ca", 0.6323, 0.8514, 0.7264], ["Ca", 0.11, 0.952, 0.6565], ["O", 0.1938, 0.0185, 0.0912], ["O", 0.2247, 0.102, 0.6194], ["O", 0.6054, 0.6544, 0.0996], ["Ca", 0.1854, 0.8489, 0.1469], ["O", 0.0309, 0.7807, 0.7178], ["Ca", 0.7467, 0.2384, 0.2915], ["O", 0.3098, 0.8577, 0.2912], ["O", 0.8116, 0.7748, 0.1414], ["O", 0.4102, 0.12, 0.4207], ["Ca", 0.6334, 0.3752, 0.6395], ["Ca", 0.6928, 0.578, 0.8335], ["Ca", 0.866, 0.1076, 0.6377], ["Ca", 0.924, 0.9705, 0.3581], ["Ca", 0.3374, 0.2385, 0.5617], ["Ca", 0.8995, 0.8673, 0.8313], ["Ca", 0.3443, 0.0608, 0.7522], ["Ca", 0.4247, 0.8434, 0.9116], ["Ca", 0.0672, 0.1494, 0.1796], ["O", 0.5518, 0.4454, 0.8205], ["Ca", 0.1249, 0.2113, 0.75], ["Ca", 0.2605, 0.3036, 0.0481], ["Ca", 0.6061, 0.4649, 0.3807], ["O", 0.4931, 0.2172, 0.6732], ["O", 0.0039, 0.677, 0.4629], ["Ca", 0.4615, 0.0202, 0.2627], ["Ca", 0.9506, 0.678, 0.0316], ["Ca", 0.914, 0.6334, 0.7435], ["O", 0.2637, 0.361, 0.691], ["O", 0.9696, 0.9941, 0.5313], ["Ca", 0.2287, 0.5615, 0.0701], ["Ca", 0.0086, 0.2051, 0.4368], ["O", 0.3244, 0.7148, 0.018], ["O", 0.1002, 0.3335, 0.1303], ["O", 0.6354, 0.3984, 0.1955], ["Ca", 0.1635, 0.7512, 0.3742], ["Ca", 0.3644, 0.5102, 0.594], ["O", 0.2854, 0.6353, 0.4832], ["Ca", 0.667, 0.6429, 0.5626], ["Ca", 0.4441, 0.7722, 0.1689], ["O", 0.4768, 0.6155, 0.2972], ["Ca", 0.2498, 0.0126, 0.4372], ["O", 0.6711, 0.2992, 0.4571], ["O", 0.278, 0.1754, 0.8861], ["O", 0.9257, 0.5443, 0.1634], ["O", 0.7789, 0.5065, 0.6685], ["Ca", 0.6741, 0.7317, 0.2732], ["Ca", 0.868, 0.1281, 0.8988], ["O", 0.2909, 0.3817, 0.452], ["Ca", 0.6888, 0.781, 0.9948], ["O", 0.1732, 0.6162, 0.2401], ["Ca", 0.4234, 0.7556, 0.418], ["Ca", 0.1234, 0.392, 0.5517], ["O", 0.0366, 0.3337, 0.8563], ["Ca", 0.6499, 0.9042, 0.4694], ["Ca", 0.9125, 0.7025, 0.2964], ["O", 0.6848, 0.0316, 0.6056], ["O", 0.7629, 0.2328, 0.772], ["Ca", 0.6342, 0.0384, 0.0494], ["O", 0.7474, 0.5907, 0.39], ["Ca", 0.9087, 0.8139, 0.55], ["Ca", 0.9797, 0.4154, 0.0077], ["O", 0.1574, 0.1478, 0.3501], ["Ca", 0.6127, 0.1021, 0.7742], ["O", 0.0388, 0.5164, 0.6622], ["Ca", 0.1645, 0.4732, 0.8116], ["O", 0.4893, 0.9567, 0.7784], ["O", 0.5355, 0.7889, 0.5696], ["O", 0.9925, 0.2539, 0.6193], ["O", 0.2281, 0.853, 0.5446], ["Ca", 0.574, 0.1543, 0.5093], ["O", 0.3713, 0.1726, 0.1581], ["O", 0.5621, 0.1868, 0.9596], ["Ca", 0.5256, 0.2585, 0.1368], ["O", 0.5414, 0.5057, 0.5516], ["O", 0.8004, 0.8345, 0.3956], ["O", 0.2912, 0.6443, 0.7418], ["O", 0.56, 0.7218, 0.8495], ["Ca", 0.3119, 0.526, 0.3341], ["O", 0.9856, 0.044, 0.7842], ["O", 0.0349, 0.8417, 0.9798], ["Ca", 0.8952, 0.5173, 0.4951], ["O", 0.9613, 0.0849, 0.0398], ["O", 0.0013, 0.3941, 0.4145], ["Ca", 0.4232, 0.5872, 0.8686], ["O", 0.2552, 0.9089, 0.8209], ["Ca", 0.1094, 0.0138, 0.9343], ["O", 0.6211, 0.1238, 0.2162], ["Ca", 0.3539, 0.0644, 0.0207], ["O", 0.0852, 0.5809, 0.9454], ["Ca", 0.1418, 0.6723, 0.6032], ["Ca", 0.7514, 0.5251, 0.1184], ["O", 0.7954, 0.4507, 0.9515]]}, "structure_after_r2scan": {"lattice_angstrom": [[11.658, 0.58, -0.261], [0.58, 12.05, 0.411], [-0.261, 0.411, 12.263]], "sites_fractional": [["Ca", 0.6807, 0.3168, 0.9225], ["Ca", 0.4093, 0.2764, 0.8275], ["O", 0.8597, 0.1375, 0.2063], ["Ca", 0.4623, 0.5675, 0.1329], ["O", 0.3011, 0.3896, 0.9395], ["O", 0.3482, 0.4308, 0.1984], ["Ca", 0.3587, 0.7506, 0.6682], ["Ca", 0.164, 0.7184, 0.8657], ["Ca", 0.9033, 0.371, 0.7266], ["Ca", 0.9416, 0.9527, 0.09], ["Ca", 0.2783, 0.2714, 0.2946], ["O", 0.5747, 0.948, 0.1249], ["O", 0.7907, 0.7415, 0.8724], ["O", 0.5422, 0.8793, 0.3496], ["O", 0.7724, 0.7404, 0.6181], ["O", 0.8013, 0.0146, 0.9478], ["Ca", 0.0458, 0.4703, 0.2628], ["O", 0.0344, 0.8875, 0.2508], ["Ca", 0.6361, 0.8244, 0.7377], ["Ca", 0.1219, 0.946, 0.6531], ["O", 0.3249, 0.896, 0.0455], ["O", 0.2454, 0.0873, 0.6198], ["O", 0.582, 0.6967, 0.0727], ["Ca", 0.1884, 0.8155, 0.1488], ["O", 0.0213, 0.783, 0.7143], ["Ca", 0.7275, 0.2656, 0.2881], ["O", 0.2936, 0.8741, 0.2975], ["O", 0.8273, 0.8053, 0.1299], ["O", 0.41, 0.1322, 0.4234], ["Ca", 0.6306, 0.3594, 0.6666], ["Ca", 0.6713, 0.5724, 0.849], ["Ca", 0.8613, 0.1152, 0.6326], ["Ca", 0.9133, 0.001, 0.3455], ["Ca", 0.3412, 0.2302, 0.5599], ["Ca", 0.9152, 0.894, 0.8335], ["Ca", 0.3793, 0.0116, 0.7463], ["Ca", 0.4268, 0.7869, 0.9313], ["Ca", 0.0473, 0.1719, 0.1886], ["O", 0.5456, 0.4156, 0.8203], ["Ca", 0.1417, 0.1907, 0.7378], ["Ca", 0.2051, 0.2365, 0.0068], ["Ca", 0.5824, 0.5119, 0.363], ["O", 0.5103, 0.1998, 0.6756], ["O", 0.0025, 0.6953, 0.4557], ["Ca", 0.4719, 0.0514, 0.2726], ["Ca", 0.9343, 0.6918, 0.0172], ["Ca", 0.8966, 0.6438, 0.7448], ["O", 0.2556, 0.341, 0.6872], ["O", 0.9715, 0.0107, 0.5218], ["Ca", 0.2152, 0.5034, 0.0667], ["Ca", 0.9648, 0.2262, 0.4464], ["O", 0.3216, 0.6397, 0.9967], ["O", 0.1023, 0.3464, 0.1348], ["O", 0.6195, 0.4291, 0.2016], ["Ca", 0.1595, 0.7833, 0.388], ["Ca", 0.3537, 0.4838, 0.5889], ["O", 0.2866, 0.6371, 0.4923], ["Ca", 0.6347, 0.6254, 0.5794], ["Ca", 0.4476, 0.8232, 0.1886], ["O", 0.447, 0.6463, 0.2885], ["Ca", 0.2465, 0.0248, 0.4386], ["O", 0.7581, 0.2095, 0.4725], ["O", 0.2954, 0.1237, 0.8726], ["O", 0.9176, 0.5565, 0.1482], ["O", 0.7554, 0.5066, 0.6969], ["Ca", 0.6891, 0.7966, 0.2673], ["Ca", 0.9317, 0.1522, 0.9004], ["O", 0.265, 0.3876, 0.4429], ["Ca", 0.6805, 0.8455, 0.0022], ["O", 0.141, 0.6407, 0.236], ["Ca", 0.4127, 0.7739, 0.4259], ["Ca", 0.1051, 0.3917, 0.5439], ["O", 0.0354, 0.3114, 0.8696], ["Ca", 0.658, 0.8748, 0.4973], ["Ca", 0.9469, 0.7285, 0.2728], ["O", 0.701, 0.9988, 0.6457], ["O", 0.7745, 0.2363, 0.7801], ["Ca", 0.6901, 0.0843, 0.1058], ["O", 0.7111, 0.6275, 0.3966], ["Ca", 0.9088, 0.8343, 0.5442], ["Ca", 0.964, 0.4288, 0.006], ["O", 0.1258, 0.1705, 0.3551], ["Ca", 0.6491, 0.0865, 0.8113], ["O", 0.0166, 0.516, 0.6541], ["Ca", 0.1532, 0.4528, 0.8039], ["O", 0.5387, 0.9385, 0.8596], ["O", 0.5189, 0.7929, 0.585], ["O", 0.9958, 0.2576, 0.6176], ["O", 0.2288, 0.854, 0.5373], ["Ca", 0.5958, 0.1346, 0.523], ["O", 0.3465, 0.1692, 0.1426], ["O", 0.5616, 0.1887, 0.9694], ["Ca", 0.4752, 0.2967, 0.1239], ["O", 0.5351, 0.4758, 0.5375], ["O", 0.8049, 0.8706, 0.3815], ["O", 0.2625, 0.5981, 0.7379], ["O", 0.5114, 0.682, 0.8003], ["Ca", 0.2957, 0.5468, 0.3351], ["O", 0.0169, 0.0423, 0.784], ["O", 0.0516, 0.8354, 0.9799], ["Ca", 0.878, 0.5645, 0.4916], ["O", 0.0675, 0.0914, 0.0325], ["O", 0.9615, 0.4152, 0.4105], ["Ca", 0.4006, 0.5388, 0.8631], ["O", 0.2753, 0.8644, 0.7967], ["Ca", 0.1774, 0.9765, 0.9282], ["O", 0.5943, 0.1748, 0.2305], ["Ca", 0.4327, 0.0477, 0.0118], ["O", 0.0539, 0.571, 0.9227], ["Ca", 0.1278, 0.662, 0.6026], ["Ca", 0.731, 0.5502, 0.1246], ["O", 0.7728, 0.4566, 0.9754]]}, "run_times": ["r²SCAN and HSE06 on the channel's crystal in our DFT code (8 atoms): 8 s on 16 vCPUs (Intel Xeon).", "melt, quench and vibrations of the glass with PET-MAD, 6 runs (112 atoms): 1,870 to 2,284 s each on 4 vCPUs (AMD EPYC).", "r²SCAN relaxation of the glass in our DFT code, 6 runs (112 atoms): 133 to 741 s each on 16 vCPUs (AMD EPYC).", "levels of the glass in our DFT code, once with HSE06 and twice with dielectric-dependent PBE0, 6 runs (112 atoms): 326 to 710 s each on 16 vCPUs (AMD EPYC, Intel Xeon).", "melt and quench of the insulator on the channel with PET-MAD, 10 runs (284 atoms): 600 to 3,701 s each on 16 vCPUs (AMD EPYC, Intel Xeon).", "r²SCAN relaxation of the stack in our DFT code, 10 runs (380 atoms): 339 to 918 s each on 16 vCPUs (AMD EPYC, Intel Xeon)."]}